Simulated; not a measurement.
{"formula": "Ag8Te2S", "space_group": "C2/m", "property": "orbital make-up of the electronic states", "method": {"name": "r²SCAN, with Löwdin's projections of the states", "program": "our DFT code", "known_error": "In our tests on 61 crystals, our DFT code and VASP agreed within 0.05 eV on a centre and 1 point on a share nine times in ten, but another choice of orbitals often changes a share by 10 to 60% of itself, and typically moves a centre by 0.1 eV, or by 0.3 for an early metal's d and 0.7 for a metal's p."}, "notes": ["Our DFT code projects the states on free atoms' orbitals, made orthogonal by Löwdin's method, and our own script averages over energy, so counts and shares are approximate.", "A shell's centre is the mean energy of the middle 80% of its filled states, over all its element's atoms, and its marks are the means around their 10% and 90% points. Its count includes its share of the bonds, so a formally empty shell has one too.", "Energies are from the Fermi level, and states are counted down to −12 eV, or −17 for Te 5s, Te 5p and S 3p. A shell may have gaps between its marks, so its centre is a mean and needn't be a level. Weight in a distant band can pull a mark far out, and the centre too.", "Densities of states are of both spins, and are converged to about 5%, except beside narrow peaks and in dips. Those at the Fermi level are averaged over about 0.1 eV, so beside a steep edge they take in its tail.", "These states are calculated without spin–orbit coupling, which would split Te 5p."], "caution": "Some of these results are doubtful; see the notes after them.", "values": {"filled_shells": {"Ag 4d": {"electrons_per_atom": 9.9, "centre_eV": -4.35, "lower_mark_eV": -5.6, "upper_mark_eV": -3.1}, "Te 5s": {"electrons_per_atom": 1.9, "centre_eV": -11.69, "lower_mark_eV": -12.1, "upper_mark_eV": -6.5}, "Te 5p": {"electrons_per_atom": 4.7, "centre_eV": -3.19, "lower_mark_eV": -5.9, "upper_mark_eV": -0.7}, "S 3p": {"electrons_per_atom": 4.9, "centre_eV": -3.42, "lower_mark_eV": -5.8, "upper_mark_eV": -0.9}}, "states_at_the_fermi_level_per_eV_per_atom": 0.29, "mean_states_per_eV_per_atom_in_ranges_from_the_fermi_level": {"−1.5 to 0 eV": 0.42, "−0.3 to 0 eV": 0.25, "0 to 0.3 eV": 0.26, "0 to 1.5 eV": 0.14}, "shares_at_the_fermi_level_percent": {"Te 5p": 26, "S 3p": 16, "Ag 4d": 14, "Te 5s": 1, "the rest": 43}, "states_at_the_fermi_level_per_eV_per_atom_of_its_element": {"Ag 4d": 0.055, "Te 5s": 0.02, "Te 5p": 0.41, "S 3p": 0.49}}, "structure": {"cell": {"a": 16.725, "b": 4.719, "c": 5.951, "beta": 91.44}, "sites": [["Ag", "4i", 0.1368, 0, 0.7659], ["Ag", "4i", 0.1428, 0, 0.2355], ["Ag", "4i", 0.296, 0, 0.9992], ["Ag", "4i", 0.4977, 0, 0.2539], ["Te", "4i", 0.3513, 0, 0.4995], ["S", "2a", 0, 0, 0]], "relaxed_in": "r²SCAN", "starting_structure": "a calculated one from the Alexandria database"}, "ground_state": {"method": "r²SCAN", "program": "our DFT code", "energy_above_hull_meV_per_atom": 98, "magnetic_order": "none"}, "notes_on_the_results": {"notes": ["Within 1.5 eV of the Fermi level the density of states, per eV and atom and averaged over about 0.1 eV, is highest (0.58) at −1.05 eV. Within 1.5 eV of the Fermi level it is lowest (0.097) at +0.60 eV.", "The rest of the states lies in shells that aren't named, such as most elements' outer s, or in no orbital, as between the atoms. At the Fermi level it is so large that the named shells are a poor description. Most metals' empty p shells aren't projected on, so their neighbours' counts and shares take in part of that weight."]}, "run_times": {"this_property": ["Our DFT code, r²SCAN single point with density of states (11 atoms, 384 k-points, 2,475-point k-mesh for the density of states): 1.8 min on 16 vCPUs (Intel Xeon)."]}}